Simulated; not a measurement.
{"formula": "TlCdGaF6", "space_group": "Imma", "property": "band gap", "method": {"name": "HSE06, without phonons or spin–orbit coupling, but for the values that name the coupling", "program": "dft"}, "notes": ["HSE06's band edges were sought on its k-mesh, at points where the ground state's bands lie at or near their edges, and where its own levels pointed to a narrower gap. So a place that symmetry doesn't fix is usually taken from those bands, and is only rough.", "The change that spin–orbit coupling makes to the gap is from HSE06 made self-consistent with it.", "In our tests on five halides of Tl or Pb, HSE06's gap with the coupling was 0.4 to 1.0 eV narrower than the measured one.", "Coordinates of k are in the reciprocal axes of the conventional cell."], "structure": {"cell": {"a": 7.425, "b": 7.407, "c": 10.043}, "sites": [["Tl", "4e", 0, 0.25, 0.6497], ["Cd", "4c", 0.25, 0.25, 0.25], ["Ga", "4a", 0, 0, 0], ["F", "4e", 0, 0.25, 0.0381], ["F", "4e", 0, 0.25, 0.3581], ["F", "16j", 0.1779, 0.0168, 0.8684]], "relaxed_in": "r²SCAN", "starting_structure": "a calculated one from the Alexandria database"}, "values": {"band_gap_eV": 5.68, "gap_type": "indirect", "valence_top_at": "near k = (0.48, 0, 0)", "conduction_bottom_at": "zone-boundary point k = (0, 0.5, 0.5)", "least_direct_gap_eV": 5.76, "least_direct_gap_at": "zone-boundary point k = (0, 0.5, 0.5)", "band_gap_with_spin_orbit_eV": 5.61, "least_direct_gap_with_spin_orbit_eV": 5.68}, "ground_state": {"method": "r²SCAN", "program": "dft", "energy_above_hull_meV_per_atom": 27, "band_gap_eV": 4.81, "band_gap_with_spin_orbit_eV": 4.73, "magnetic_order": "none"}, "notes_on_the_results": {"on_the_method": {"known_error": "In our tests on ten ionic halides to which it gave 4 to 6 eV, HSE06 was 1.1 to 2.6 eV narrower than the measured band gap."}}, "run_times": {"this_property": ["HSE06 single point with band energies, 2 runs (18 atoms): 25 s (16 k-points, bands at 1 k-point) and 55 s (3×3×3 k-mesh, bands at 6 k-points) on 16 vCPUs (Intel Xeon).", "HSE06+SOC single point with band energies (18 atoms, 16 k-points, bands at 1 k-point): 95 s on 32 vCPUs (Intel Xeon).", "Together these used 72 vCPU-minutes."]}}